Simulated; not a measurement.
{"series": "Ag on Cd's site in different crystals", "what_changes": "the host, in order of its band gap", "about": "These values are gathered from the members' own records, and the series may have further members that aren't given here. A pair of members is compared in the methods that have both. The methods disagree on it if two put it in opposite orders, each by more than any stated margin, and it's otherwise too close to tell if one is within that margin. Signs are counted likewise. A percentage is null where the mean size is within the margin. Agreement between methods doesn't show that they're right.", "quantities": [{"quantity": "the donor level, at which it stops being positive, in eV below the conduction-band bottom", "methods_and_checks": ["Each member is one guest atom in a supercell at one k-point, corrected for the cell's size, and usually by a larger cell in r²SCAN, which in narrow gaps has four. With VASP its structures were searched for in PBEsol and relaxed in r²SCAN, with rVV10 where that is named. The hybrids HSE06 and DD-RSH-CAM, in our DFT code, start mainly from those and from each other's, and r²SCAN's levels are set against HSE06's band edges, so the three aren't independent. Spin–orbit coupling is left out. Where an element has several sites, members may be on different ones. A value that isn't settled is left out, and the members' own records have further doubts. On 104 measured levels r²SCAN was 14% of the gap off on average, which passed our mark. It missed on 3d metals on a site and in Ge. On 105 measured levels HSE06 was 13% of the gap off on average, which passed our mark. It missed on 3d metals on a site, on interstitials and in Ge. On 98 measured levels DD-RSH-CAM was 16% of the gap off on average, which passed our mark. It missed on 3d metals on a site, on interstitials, in Ge, on single acceptors, on interstitial hydrogen and on 3d metals. The tests of the method as it's run here weren't blind: the calculation, and our rules for which values count, were refined after results on those cases had been seen, though nothing was fitted to them. In earlier blind tests against measurement, all three passed our mark on hydrogen and missed it on single donors, and r²SCAN passed it on 3d metals and missed it on single acceptors. A level in the gap is never negative, so the tally of signs says nothing here."], "members": [{"member": "CdSe (P6_3mc)", "note": "None is counted, though there may be one, in r²SCAN+rVV10 and HSE06. It isn't settled in DD-RSH-CAM."}, {"member": "CdTe (F-43m)", "note": "None was found in r²SCAN+rVV10 and HSE06. None is counted, though there may be one, in DD-RSH-CAM."}, {"member": "CdS (F-43m)", "note": "None is counted, though there may be one, in r²SCAN and HSE06.", "DD-RSH-CAM": 2.07}, {"member": "CdS (P6_3mc)", "note": "None is counted, though there may be one, in r²SCAN+rVV10 and HSE06.", "DD-RSH-CAM": 2.18}, {"member": "Mg3CdTe4 (P-43m)", "note": "None is counted, though there may be one, in r²SCAN+rVV10 and HSE06. It isn't settled in DD-RSH-CAM."}]}, {"quantity": "the acceptor level, at which it turns negative, in eV above the valence-band top", "methods_and_checks": ["Each member is one guest atom in a supercell at one k-point, corrected for the cell's size, and usually by a larger cell in r²SCAN, which in narrow gaps has four. With VASP its structures were searched for in PBEsol and relaxed in r²SCAN, with rVV10 where that is named. The hybrids HSE06 and DD-RSH-CAM, in our DFT code, start mainly from those and from each other's, and r²SCAN's levels are set against HSE06's band edges, so the three aren't independent. Spin–orbit coupling is left out. Where an element has several sites, members may be on different ones. A value that isn't settled is left out, and the members' own records have further doubts. On 104 measured levels r²SCAN was 14% of the gap off on average, which passed our mark. It missed on 3d metals on a site and in Ge. On 105 measured levels HSE06 was 13% of the gap off on average, which passed our mark. It missed on 3d metals on a site, on interstitials and in Ge. On 98 measured levels DD-RSH-CAM was 16% of the gap off on average, which passed our mark. It missed on 3d metals on a site, on interstitials, in Ge, on single acceptors, on interstitial hydrogen and on 3d metals. The tests of the method as it's run here weren't blind: the calculation, and our rules for which values count, were refined after results on those cases had been seen, though nothing was fitted to them. In earlier blind tests against measurement, all three passed our mark on hydrogen and missed it on single donors, and r²SCAN passed it on 3d metals and missed it on single acceptors. A level in the gap is never negative, so the tally of signs says nothing here."], "members": [{"member": "CdSe (P6_3mc)", "note": "It rests on a trapped carrier's orbital in r²SCAN+rVV10. It isn't settled in DD-RSH-CAM.", "r²SCAN+rVV10": 0.65, "HSE06": 0.39}, {"member": "CdTe (F-43m)", "note": "A spread carrier makes it less sure in HSE06 and DD-RSH-CAM.", "r²SCAN+rVV10": 0.18, "HSE06": 0.22, "DD-RSH-CAM": 0.34}, {"member": "CdS (F-43m)", "note": "It rests on a trapped carrier's orbital in r²SCAN.", "r²SCAN": 0.91, "HSE06": 0.56, "DD-RSH-CAM": 0.78}, {"member": "CdS (P6_3mc)", "note": "It rests on a trapped carrier's orbital in r²SCAN+rVV10.", "r²SCAN+rVV10": 0.91, "HSE06": 0.57, "DD-RSH-CAM": 0.8}, {"member": "Mg3CdTe4 (P-43m)", "note": "It rests on a trapped carrier's orbital in r²SCAN+rVV10.", "r²SCAN+rVV10": 0.87, "HSE06": 0.53, "DD-RSH-CAM": 0.71}], "agreement": {"margin": 0.05, "all methods": {"on_each_member's_sign": {"agree": 5, "disagree": 0}, "on_each_pair's_order": {"agree": 6, "disagree": 0, "too_close_to_tell": 3}}, "r²SCAN+rVV10 against HSE06": {"on_each_member's_sign": {"agree": 4, "disagree": 0}, "on_each_pair's_order": {"agree": 5, "disagree": 0, "too_close_to_tell": 1}, "mean_difference": 0.225, "mean_absolute_difference_as_percent_of_the_mean_size": 57.3, "mean_absolute_difference_in_changes_between_members_as_percent_of_their_mean_size": 102.5}, "DD-RSH-CAM against HSE06": {"on_each_member's_sign": {"agree": 4, "disagree": 0}, "on_each_pair's_order": {"agree": 3, "disagree": 0, "too_close_to_tell": 3}, "mean_difference": 0.188, "mean_absolute_difference_as_percent_of_the_mean_size": 39.9, "mean_absolute_difference_in_changes_between_members_as_percent_of_their_mean_size": 34.3}}}, {"quantity": "formation energy from the elements at 0 K, with the Fermi level in mid-gap, in eV", "methods_and_checks": ["The guest comes from its element at 0 K, and any atom that it replaces returns to its own, so no compound limits their chemical potentials. The Fermi level is in the middle of HSE06's gap, and each method has its own lowest charge there. The elements have r²SCAN's structures and magnetic orders in each method, but for weak moments and moves worth under 0.05 eV, and any change that r²SCAN found in a larger supercell is added in each. Unless it's noted otherwise, the r²SCAN and rev-vdW-DF2 values are VASP's, shifted by our DFT code's difference from it on single points in r²SCAN. The HSE06 value comes from the same code and supercells as its levels, with no dispersion forces. The rev-vdW-DF2 value comes from single points in VASP on r²SCAN's structures and spins, at each charge within 0.5 eV of the lowest in r²SCAN. HSE06's and rev-vdW-DF2's formation energies haven't been checked against measurements."], "members": [{"member": "CdSe (P6_3mc)", "r²SCAN+rVV10": 1.95, "HSE06": 1.81, "rev-vdW-DF2": 1.74}, {"member": "CdTe (F-43m)", "r²SCAN+rVV10": 1.24, "HSE06": 1.08, "rev-vdW-DF2": 1.05}, {"member": "CdS (F-43m)", "r²SCAN": 2.14, "HSE06": 2.03, "rev-vdW-DF2": 1.93}, {"member": "CdS (P6_3mc)", "r²SCAN+rVV10": 2.1, "HSE06": 1.98, "rev-vdW-DF2": 1.88}, {"member": "Mg3CdTe4 (P-43m)", "r²SCAN+rVV10": 1.27, "HSE06": 1.06, "rev-vdW-DF2": 1.09}], "agreement": {"margin": 0.1, "all methods": {"on_each_member's_sign": {"agree": 5, "disagree": 0}, "on_each_pair's_order": {"agree": 8, "disagree": 0, "too_close_to_tell": 2}}, "rev-vdW-DF2 against HSE06": {"on_each_member's_sign": {"agree": 5, "disagree": 0}, "on_each_pair's_order": {"agree": 8, "disagree": 0, "too_close_to_tell": 2}, "mean_difference": -0.054, "mean_absolute_difference_as_percent_of_the_mean_size": 4.1, "mean_absolute_difference_in_changes_between_members_as_percent_of_their_mean_size": 11.6}, "r²SCAN+rVV10 against HSE06": {"on_each_member's_sign": {"agree": 4, "disagree": 0}, "on_each_pair's_order": {"agree": 5, "disagree": 0, "too_close_to_tell": 1}, "mean_difference": 0.157, "mean_absolute_difference_as_percent_of_the_mean_size": 10.6, "mean_absolute_difference_in_changes_between_members_as_percent_of_their_mean_size": 8.3}}}]}